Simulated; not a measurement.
{"property": "core-level binding energies and their shifts (XPS)", "surface": "Mo(110), with half a layer of O in threefold hollows (2×1)", "species": "benzaldehyde (benzaldehyde), adsorbed whole. Its O is bonded to 2 Mo of the surface; 1 of its C is bonded to 1 Mo of the surface.", "structure_from": "r²SCAN+rVV10 in our DFT code relaxed it, after a search with a learned potential. It's the lowest structure found in which the adsorbate stays whole, and its reactions, which may lead lower, weren't searched for. In that functional it lies at -1.75 eV from the clean slab and the free adsorbate.", "series": ["Core levels after adsorption of aldehydes and ketones on Mo(110), with half a layer of O in threefold hollows (2×1), changing the groups on the carbonyl", "Core levels after adsorption of substituted benzenes on Mo(110), with half a layer of O in threefold hollows (2×1), changing the substituent", "Core levels after adsorption of benzaldehyde on metals with adsorbed O, changing the metal, with its usual cover of O", "Core levels after adsorption of benzaldehyde on the metals, nitrides and oxides that meet in selective deposition, changing the surface"], "slab": "The slab was cut from the bulk crystal, with 4 atomic layers. The lowest 2 are held at the bulk's places. Here its cell has 64 Mo, 9 O, 7 C and 6 H in all, on 1.12 nm², which makes 0.89 of the added species per nm². The pattern of O is borrowed from W(110).", "definition": "A binding energy is the energy that takes one electron out of that atom's core shell, with the other electrons relaxed and the nuclei held, as in the main line of an X-ray photoelectron spectrum (XPS). It counts from the Fermi level. For a shift from a gas, the clean face's work function is added. A shift is this line less the other, so that a positive one is a higher binding energy. Its initial-state part is the change in the depth of the shell's Kohn–Sham level without a hole, and its final-state part is the rest, which is negative where the hole is better screened. Satellites, multiplets and vibrations are left out.", "method": "Plane-wave PAW DFT in VASP 6.6.1, in r²SCAN, RPBE and PBEsol, all on that one structure, with a cutoff of 450 eV, real-space projectors, Gaussian smearing of 0.15 eV, a Γ-centred 3×3 mesh, and the Coulomb kernel cut off across the vacuum. The PAW files are Mo_sv, O, C and H. Each energy is the difference of two self-consistent total energies, with and without the hole (ΔSCF). The hole is spherical and has no spin, and the rest of the core is frozen. The runs have no spin. The electron goes to the Fermi level. Our own classical correction, for a charge and its mirror image with the calculated dipole, takes out the repulsion of the hole's periodic images. Charges are Bader's, from critic2, and count the hole's own. They're only a rough guide to a shift, since a hole makes its atom's basin swell, and the border between two atoms of one element moves easily. So a species' gain of Bader electrons overstates what the hole draws from the slab, most of all where its atom is bonded to the surface. A bond here is a distance within about 0.4 Å of the sum of two covalent radii.", "scale": "The calculation gives only differences, so each functional is made to match one measured line of each element, which no shift depends on: O 1s at 539.9 eV in H2O gas (as given by Ozaki et al., 2016); C 1s at 290.84 eV in CH4 gas (as given by Wang and Chong, 2025); Mo 3d5/2 at 227.9 eV from the Fermi level in molybdenum (as given by the X-Ray Data Booklet).", "known_errors": "Our lab check was on faces of metals, clean and with atoms or small molecules. r²SCAN missed 19 measured shifts of the substrate's own top atoms by 0.07 eV on average, or 20% of their mean size (RPBE by 0.06 eV and PBEsol by 0.06 eV), and by 0.1 at most, and had the right sign in 15 of the 15 of 0.2 eV or more. It missed 34 binding energies by 0.20 eV on average, or 0.05% (RPBE by 0.26 eV and PBEsol by 0.27 eV), and by 0.7 at most. In a change of those from one species or surface to another it missed by 0.29 eV, or 23% of the changes' mean size. That met our own marks. It had no case like this one, with such a species on this sort of substrate, so these values' errors may be larger. On the molecules by which we chose the PAW files, r²SCAN's shifts differed on average from those of all-electron PySCF, whose whole core relaxes, by 0.03 eV for O (2%; 8 molecules; 0.05 eV in the final-state part alone), 0.05 eV for C (1%; 10 molecules; 0.03 eV in the final-state part alone) and 0.17 eV for Mo (3%; 4 molecules; 0.04 eV in the final-state part alone). In tests on Al, Cu or Ru, a line moved by 0.02 eV on average and 0.07 at most with the holes twice as far apart, at the same coverage (6 holes, in PBEsol); by 0.01 eV on average and 0.02 at most with a finer k-mesh (6 holes, in PBEsol); by 0.04 eV on average and 0.14 at most with a cutoff of 600 eV and exact projectors (6 holes, in r²SCAN). At the top of a tall species the holes' distance moved one by 0.11 eV. No thicker slab of a metal was tested. No shift of a surface species from a free molecule was checked against measurements, and such a one also has the error of the face's vacuum level. The lines are for this coverage, and include the field of the species in the other cells. In three PBEsol tests outside metals, a quarter of the coverage moved a line by 0.14 to 0.37 eV, or 14 to 27% of the species' change to the vacuum level. A line also depends on its structure: bonds 0.02 Å shorter moved one molecule's Hf 4f by 0.22 eV.", "substrate": {"about": "Its own lines are of a hole in a supercell of 64 atoms of the bulk crystal, at the slab's calculated lattice. The scales' crystals have lattices of their own, so even a pure metal's line can differ a little from the one that sets its scale.", "binding_energy_eV": {"Mo 3d5/2": {"r²SCAN": 227.9, "RPBE": 227.9, "PBEsol": 227.9}}, "clean_face's_work_function_eV": {"r²SCAN": 5.09, "RPBE": 4.9, "PBEsol": 5.16}, "work_function_with_the_species_in_r²SCAN_eV": 4.75}, "lines": [{"line": "O 1s", "atom": "O1", "which_is": "O in benzaldehyde, bonded to C, and to 2 Mo of the surface", "atoms_like_it_with_itself": 1, "bond_lengths_ang": {"C": [1.41], "surface Mo": [2.1, 2.18]}, "height_over_the_clean_face's_outermost_heavy_atom_ang": 0.6, "binding_energy_eV": {"r²SCAN": 530.84, "RPBE": 530.91, "PBEsol": 531.11}, "shifts": [{"from": "free benzaldehyde's O bonded to C", "eV": {"r²SCAN": -1.47, "RPBE": -1.5, "PBEsol": -1.23}, "initial-state_part_in_r²SCAN_eV": 1.77, "final-state_part_in_r²SCAN_eV": -3.24}], "in_r²SCAN": {"bader_charge_without_and_with_the_hole_e": [-1.1, -0.73], "species'_gain_of_bader_electrons_with_the_hole": 0.7, "correction_for_the_hole's_images_already_included_eV": 0.0}}, {"line": "C 1s", "atom": "C2", "which_is": "C in benzaldehyde, bonded to H, O and C, and to Mo of the surface", "atoms_like_it_with_itself": 1, "bond_lengths_ang": {"H": [1.09], "O": [1.41], "C": [1.48], "surface Mo": [2.25]}, "height_over_the_clean_face's_outermost_heavy_atom_ang": 0.9, "binding_energy_eV": {"r²SCAN": 284.2, "RPBE": 284.26, "PBEsol": 284.38}, "shifts": [{"from": "free benzaldehyde's C bonded to H, O and C", "eV": {"r²SCAN": -3.74, "RPBE": -3.64, "PBEsol": -3.44}, "initial-state_part_in_r²SCAN_eV": -0.34, "final-state_part_in_r²SCAN_eV": -3.4}], "in_r²SCAN": {"bader_charge_without_and_with_the_hole_e": [0.25, -0.64], "species'_gain_of_bader_electrons_with_the_hole": 0.76, "correction_for_the_hole's_images_already_included_eV": -0.01}}, {"line": "C 1s", "atom": "C3", "which_is": "C in benzaldehyde, bonded to 3 C", "atoms_like_it_with_itself": 1, "bond_lengths_ang": {"C": [1.4, 1.41, 1.48]}, "height_over_the_clean_face's_outermost_heavy_atom_ang": 1.7, "binding_energy_eV": {"r²SCAN": 284.08, "RPBE": 284.09, "PBEsol": 284.19}, "shifts": [{"from": "free benzaldehyde's C bonded to 3 C", "eV": {"r²SCAN": -1.61, "RPBE": -1.68, "PBEsol": -1.55}, "initial-state_part_in_r²SCAN_eV": 0.65, "final-state_part_in_r²SCAN_eV": -2.26}], "in_r²SCAN": {"bader_charge_without_and_with_the_hole_e": [-0.07, -1.24], "species'_gain_of_bader_electrons_with_the_hole": 0.59, "correction_for_the_hole's_images_already_included_eV": -0.06}}, {"line": "C 1s", "atom": "C4", "which_is": "C in benzaldehyde, bonded to H and 2 C", "atoms_like_it_with_itself": 5, "bond_lengths_ang": {"H": [1.08], "C": [1.39, 1.39]}, "height_over_the_clean_face's_outermost_heavy_atom_ang": 3.0, "binding_energy_eV": {"r²SCAN": 283.9, "RPBE": 283.9, "PBEsol": 283.94}, "shifts": [{"from": "free benzaldehyde's C bonded to H and 2 C (the mean of 5 such atoms, at 290.73 eV in r²SCAN, which lie from 290.63 to 290.79)", "eV": {"r²SCAN": -1.74, "RPBE": -1.82, "PBEsol": -1.72}, "initial-state_part_in_r²SCAN_eV": 0.16, "final-state_part_in_r²SCAN_eV": -1.9}], "in_r²SCAN": {"bader_charge_without_and_with_the_hole_e": [-0.04, -1.25], "species'_gain_of_bader_electrons_with_the_hole": 0.58, "range_of_the_like_atoms'_initial-state_shifts_from_this_one_eV": [-0.05, 0.12], "correction_for_the_hole's_images_already_included_eV": -0.1}}, {"line": "Mo 3d5/2", "atom": "Mo5", "which_is": "surface Mo bonded to 2 O and 10 Mo, and to O of the species", "atoms_like_it_with_itself": 1, "bond_lengths_ang": {"O": [2.05, 2.08], "Mo": "2.61 to 3.20", "species O": [2.18]}, "height_over_the_clean_face's_outermost_heavy_atom_ang": -1.1, "binding_energy_eV": {"r²SCAN": 228.39, "RPBE": 228.35, "PBEsol": 228.34}, "shifts": [{"from": "the substrate's own line", "eV": {"r²SCAN": 0.5, "RPBE": 0.45, "PBEsol": 0.45}, "initial-state_part_in_r²SCAN_eV": 0.58, "final-state_part_in_r²SCAN_eV": -0.08}], "in_r²SCAN": {"bader_charge_without_and_with_the_hole_e": [0.83, 0.36], "correction_for_the_hole's_images_already_included_eV": 0.0}}, {"line": "Mo 3d5/2", "atom": "Mo6", "which_is": "surface Mo bonded to O and 10 Mo, and to O of the species", "atoms_like_it_with_itself": 1, "bond_lengths_ang": {"O": [2.07], "Mo": "2.59 to 3.22", "species O": [2.1]}, "height_over_the_clean_face's_outermost_heavy_atom_ang": -1.0, "binding_energy_eV": {"r²SCAN": 228.28, "RPBE": 228.23, "PBEsol": 228.22}, "shifts": [{"from": "the substrate's own line", "eV": {"r²SCAN": 0.38, "RPBE": 0.33, "PBEsol": 0.33}, "initial-state_part_in_r²SCAN_eV": 0.47, "final-state_part_in_r²SCAN_eV": -0.09}], "in_r²SCAN": {"bader_charge_without_and_with_the_hole_e": [0.68, 0.23], "correction_for_the_hole's_images_already_included_eV": 0.0}}, {"line": "Mo 3d5/2", "atom": "Mo7", "which_is": "surface Mo bonded to O and 10 Mo, and to C of the species", "atoms_like_it_with_itself": 1, "bond_lengths_ang": {"O": [2.14], "Mo": "2.62 to 3.22", "species C": [2.25]}, "height_over_the_clean_face's_outermost_heavy_atom_ang": -1.1, "binding_energy_eV": {"r²SCAN": 227.87, "RPBE": 227.83, "PBEsol": 227.82}, "shifts": [{"from": "the substrate's own line", "eV": {"r²SCAN": -0.03, "RPBE": -0.07, "PBEsol": -0.07}, "initial-state_part_in_r²SCAN_eV": 0.08, "final-state_part_in_r²SCAN_eV": -0.11}], "in_r²SCAN": {"bader_charge_without_and_with_the_hole_e": [0.51, 0.05], "correction_for_the_hole's_images_already_included_eV": 0.0}}], "agreement_of_the_functionals": {"shifts_whose_sign_they_agree_on": 6, "shifts_whose_sign_they_disagree_on": 0, "other_shifts_within_0.1_eV_of_zero_in_one_or_more": 1, "their_mean_span": "0.13 eV, or 10% of the shifts' mean size"}, "clean_face's_top_atoms'_binding_energies_in_r²SCAN_eV": ["O bonded to 3 Mo, 0.0 Å deep: 530.12", "Mo bonded to 2 O and 10 Mo, 1.1 Å deep: 228.29", "Mo bonded to O and 10 Mo, 1.2 Å deep: 228.05", "Mo bonded to 14 Mo, 3.4 Å deep: 228.01"], "structure": {"about": "In Å, with z along the outward normal. The atoms with lines are numbered, and the rest of the species and the slab's nearest atoms follow.", "cell_ang": [[10.891, 0.0, 0.0], [-3.63, 10.268, 0.0], [0.0, 0.0, 22.0]], "atoms": ["O1 0.00 0.00 0.00", "C2 0.20 1.36 0.31", "C3 -0.82 2.06 1.12", "C4 -2.84 2.16 2.44", "Mo5 -1.35 -0.35 -1.67", "Mo6 1.25 -0.35 -1.65", "Mo7 0.34 2.36 -1.70", "C -1.89 1.42 1.74", "C -2.73 3.54 2.54", "C -1.63 4.19 1.98", "C -0.68 3.46 1.29", "H 1.21 1.49 0.71", "H -1.99 0.35 1.65", "H -3.67 1.65 2.91", "H -3.48 4.11 3.07", "H -1.51 5.26 2.09", "H 0.22 3.95 0.92", "O -2.86 0.57 -0.63", "O 2.74 0.59 -0.56", "O -1.89 -2.04 -0.58", "O 1.92 3.25 -0.57", "O 0.85 5.74 -0.62", "Mo 2.15 -2.78 -1.78", "Mo -2.28 2.22 -1.71", "Mo -0.56 4.83 -1.76", "Mo -0.46 -2.94 -1.72", "Mo 0.42 -1.59 -3.96", "Mo -0.46 0.96 -3.93", "Mo -2.28 -1.61 -3.95", "Mo 1.37 3.56 -3.96", "Mo 2.25 0.98 -3.90", "Mo 4.09 -0.35 -1.73", "Mo -4.20 -0.26 -1.82", "Mo 3.20 2.21 -1.73", "O 3.59 -1.98 -0.60", "Mo -1.37 3.53 -3.98", "Mo -3.28 -2.78 -1.81", "Mo 2.29 4.80 -1.76", "Mo -3.18 0.96 -3.94", "Mo 3.16 -1.58 -3.93", "O -3.71 3.15 -0.62"]}, "run_times": ["the ground state of a slab in VASP, in PBEsol and then RPBE and then r²SCAN (86 atoms): 3,442 s on 16 vCPUs (AMD EPYC).", "a core hole of a slab in VASP, in PBEsol and then RPBE and then r²SCAN, 7 runs (86 atoms): 2,576 to 3,993 s each on 16 vCPUs (AMD EPYC)."]}